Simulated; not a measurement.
{"formula": "SrYAu", "space_group": "P4/nmm", "property": "magnetic ground state among collinear orders", "method": {"name": "r²SCAN", "program": "dft", "known_error": "On metals with no moment on V to Ni or in an f shell in our tests, it told rightly whether a magnet has a net moment or is an antiferromagnet in 4 of 7, gave moments to 7 of 18 that have no magnetic order, and made weak magnets' moments several times too large. Its competing phases and elements may have used any of our builds. Put on one zero, their energies agreed within 0.13 meV per atom in nine of ten, but about one magnetic run in fifty ended in another state."}, "notes": ["The moments are spins alone, and a site's is that within a sphere whose radius is about 0.4 of its atom's shortest bond.", "The values with spin–orbit coupling rest on a further run, with no atom moved and the spins started along c. All the others leave it out."], "caution": "Some of these results are doubtful; see the notes after them.", "structure": {"origin_choice": 2, "cell": {"a": 5.031, "c": 7.641}, "sites": [["Sr", "2c", 0.25, 0.25, 0.3789], ["Y", "2a", 0.75, 0.25, 0], ["Au", "2c", 0.25, 0.25, 0.8019]], "relaxed_in": "r²SCAN", "starting_structure": "a calculated one from the Alexandria database"}, "values": {"magnetic_order": "ferromagnetic", "kind_of_order_is_decided_in_this_method": false, "net_moment_μB_per_formula_unit": 0.42, "magnetisation_T": 0.05, "site_moments_μB": {"Sr": 0.04, "Y": 0.06}, "spin_polarisation_at_fermi_level_percent": -19, "with_spin_orbit": {"net_spin_moment_μB_per_formula_unit": 0.47}, "without_it_on_the_same_k_points": {"net_spin_moment_μB_per_formula_unit": 0.57}, "list_of_orders": [{"order": "parallel spins", "energy_meV_per_magnetic_atom": 0}, {"order": "no moments", "energy_meV_per_magnetic_atom": 1.7}]}, "ground_state": {"method": "r²SCAN", "program": "dft", "energy_above_hull_meV_per_atom": 69}, "notes_on_the_results": {"notes": ["By their coarse meshes of k-points, the list's energies can be several meV off.", "The polarisation is averaged over about 0.1 eV, and is negative since it favours the minority spin.", "The magnetic order is undecided, since the lowest states are too close to rank with confidence. One of them has no moments, and the values are for another. DFT often gives a metal weak moments that the real one lacks, so this one's may not be real.", "This is the lowest state found from seven collinear starts. The list's distances and energies, per Y, are from rougher runs with fewer k-points, on the structure relaxed from parallel spins. With the full k-points, and relaxed only where that promised a gain, the best other state lies 3.3 meV per Y higher. Most of the moment lies outside the spheres of the atoms that count as magnetic, so these energies aren't couplings between those atoms' spins.", "Its states at the Fermi level have no value with spin–orbit coupling, since the ground state and the further runs with it and without it don't all have the same net moment, which may or may not be the coupling's doing."]}}